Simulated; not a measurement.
{"formula": "Cu2ZnSnSe4", "space_group": "I-42m", "property": "relaxed structure and ground state", "method": {"name": "OFR2", "program": "VASP 6.6.1", "in_general": "The crystal is relaxed with density functional theory in VASP, a plane-wave PAW code, using OFR2, a meta-GGA functional that takes the density's Laplacian in place of the orbitals' kinetic energy, with spin. DFT starts from a learned potential's guess (PET-MAD or PET-OMat) where that lies near the starting structure, and from the starting structure too where the guess goes far. A few collinear magnetic orders are tried wherever a moment survives, and the relaxation keeps the starting symmetry unless such an order lowers it. All this is at 0 K, for perfectly ordered crystals, without zero-point energy, spin–orbit coupling, a Hubbard U or long-range dispersion forces. VASP gives the energies, forces and stresses, and our own optimiser moves the atoms and the cell, with the stress corrected for the finite cutoff. In our tests 14 of 17 magnets with up to four atoms gave a result, for 4 to 38 core-hours each, and most larger ones hadn't after three hours on 16 CPUs. Its stress missed its energy's slope by enough to move the volumes of elemental H, Mn and Fe by 4 to 5%, and its forces on Zr were noisy by up to 0.08 eV/Å. Two elements that it doesn't take here converged in it to energies that seem too low by over 0.1 eV per atom, and a compound could do the same.", "caveats": ["In our tests this functional took one or more elements, which it isn't run on, to energies that seem too low by over 0.1 eV per atom. A compound could do the same."]}, "structure": {"cell": {"a": 5.654, "c": 11.321}, "sites": [["Cu", "4d", 0, 0.5, 0.25], ["Zn", "2a", 0, 0, 0], ["Sn", "2b", 0, 0, 0.5], ["Se", "8i", 0.2399, 0.2399, 0.1353]], "relaxed_in": "OFR2", "starting_structure": "a calculated one from the Materials Project", "before_relaxation": {"space_group": "I-42m", "cell": {"a": 5.758, "c": 11.521}, "sites": [["Cu", "4d", 0, 0.5, 0.25], ["Zn", "2a", 0, 0, 0], ["Sn", "2b", 0, 0, 0.5], ["Se", "8i", 0.2409, 0.2409, 0.1352]]}}, "values": {"volume_Å3_per_atom": 22.62, "density_g_per_cm3": 5.75, "formation_energy_eV_per_atom": -0.413, "band_gap_eV": 0.0, "magnetic_order": "none"}, "notes_on_the_results": {"notes": ["Relaxed Cu₂ZnSnSe₄: space group I-42m, 8 atoms in the primitive cell, 22.62 Å³ per atom, 5.75 g/cm³", "Neighbours: Cu has 4 Se at 2.39 Å [CuSe₄ tetrahedron, angles 107 to 114°]. Zn has 4 Se at 2.45 Å [ZnSe₄ tetrahedron, angles 103 to 113°]. Sn has 4 Se at 2.58 Å [SnSe₄ tetrahedron]. Se has 2 Cu at 2.39 Å, 1 Zn at 2.45 Å and 1 Sn at 2.58 Å. The shortest Cu–Cu distance is 4.00 Å and Zn–Sn 4.00 Å.", "Formation energy: −0.413 eV per atom, from fcc Cu (space group Fm-3m), hcp Zn (space group P6_3/mmc), grey Sn (space group Fd-3m) and trigonal Se (space group P3_121).", "Magnetism: no moments. No lower state came from starting with parallel spins.", "Band gap (OFR2): none, or under 0.05 eV, as the valence and conduction bands touch or nearly do. They are at most 0.01 eV apart, and the search goes no further. The density of states at the Fermi level, averaged over about 0.1 eV, is under 0.02 per eV per atom."], "on_the_method": {"caveats": ["This is the stannite ordering. Neutron studies find the kesterite ordering, with Cu and Zn partly mixed."]}}, "run_times": {"this_calculation": ["VASP, OFR2 single point, 4 runs (8 atoms): from 2.2 min (245 k-points) to 3.3 min (147 k-points, spin-polarised, light settings) on 4 vCPUs (AMD EPYC), summing to 11 min.", "The learned potential PET-OMat, finite-difference Hessian to precondition DFT's relaxation (8 atoms): 10 s on 4 vCPUs (AMD EPYC).", "VASP, OFR2 relaxation (8 atoms, 147 k-points, 3 steps): 1.9 min on 16 vCPUs (Intel Xeon).", "VASP, OFR2 single point with band energies (8 atoms, 245 k-points, bands at 278 k-points): 5.9 min on 16 vCPUs (AMD EPYC).", "Together these used 2.8 vCPU-hours."]}}